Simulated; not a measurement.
{"subject": "γ-InSe with Br on 2% of the Se sites (3.4×10²⁰ cm⁻³)", "series": ["Dopants on 2% of the Se sites of γ-InSe (3.4×10²⁰ cm⁻³)", "Br on Se in γ-InSe"], "host": {"name": "γ-InSe", "space_group": "R3m", "conventional_vectors_ang": {"a": [4.019, 0.0, 0.0], "b": [-2.01, 3.481, 0.0], "c": [0.0, 0.0, 25.252]}, "about": "Its lattice was relaxed beforehand in our DFT code, with r²SCAN+rVV10. It's the bulk layered crystal, and not a monolayer. Where the cell has several layers, only one holds a dopant.", "conduction_edge_at": "Z", "valence_edge_at": "Z"}, "cell": {"about": "One neutral dopant in a periodic cell with the undoped lattice, so the dopants form an ordered array, all of them substitutional, with no pairs, clusters or compensating defects. It doesn't show whether so much can be dissolved, or how much of it would be active in a real sample. In particular, one neutral dopant can't form a negative DX centre by taking another's electron.", "formula": "In50Se49Br", "nearest_dopants_apart_ang": 14.3, "vectors_ang": [[-10.048, -5.801, 8.417], [-10.048, 5.801, -8.417], [0.0, -11.602, -8.417]]}, "structure": {"method": "r²SCAN+rVV10 in VASP 6.6.1 (our patched build), on a k-mesh of 3×3×3, through Γ, with our own optimiser. PBEsol first relaxed 12 starts with no symmetry in a cell of 64 atoms: the dopant on each of the 2 distinct sites, and on the best one or two, with its neighbours moved out or in, with a bond broken in either of two ways, and shaken. r²SCAN+rVV10 then relaxed the lowest few there, each with the symmetry that it nearly had, and the best once more with no symmetry and a bond stretched. The lowest, and up to three others that might be lower at this concentration, were then relaxed in this cell. A form with less symmetry is taken only if it's lower by about 0.03 eV. In r²SCAN+rVV10, a dopant whose valence differs from the replaced atom's began with a moment, and unless one is given lost it, or was lower without it. A hybrid's own relaxation, which wasn't run, might trap a carrier that this leaves free.", "site": "Se 3a, beside 3 In (in its layer's upper half, along z)", "point_group": "3m", "keeps_the_site's_symmetry": true, "dopant's_move_ang": 0.11, "bonds_ang": ["In 2.826", "In 2.826", "In 2.826"], "the_replaced_atom's_bonds_ang": ["In 2.645", "In 2.645", "In 2.645"], "atoms_near_the_dopant_ang": ["Br 0.000 0.000 0.000", "In 2.193 1.266 -1.254", "In 0.000 -2.532 -1.254", "In -2.193 1.266 -1.254", "Se 2.004 1.157 3.200", "Se 0.000 -2.313 3.200", "Se -2.003 1.157 3.200", "Se -2.004 3.482 0.123", "Se 2.013 -3.477 0.123", "Se -2.013 -3.477 0.123", "Se -4.018 -0.005 0.123", "Se 2.004 3.482 0.123", "Se 4.018 -0.005 0.123"], "other_forms": [{"energy_over_it_eV": 0.05, "site": "Se 3a, beside 3 In (in its layer's upper half, along z)", "point_group": "m", "keeps_the_site's_symmetry": false, "dopant's_move_ang": 0.19, "bonds_ang": ["In 2.728", "In 2.728", "In 3.430"], "moment_bohr_magnetons": 1.0}], "notes": ["Another site or form lies close, and the other methods might prefer it."]}, "lattice_strain": {"no_result": "It's left out, as this cell's k-mesh is too coarse. "}, "bands": {"method": "Each method is a self-consistent run in VASP 6.6.1 (our patched build) on the structure above, with a Gaussian smearing of 0.08 eV and no spin–orbit coupling. Our own script unfolds its orbitals by projecting them on the host's Bloch states. A doped cell's band edge is where most of the weight of the host's edge state has gone, so the dopant's own states may lie in the gap beyond it. Where the dopant splits degenerate states, an edge or valley is the mean of those that fold onto one k-point of the cell. Changes are from the same cell with no dopant, and an edge's own shift is against the mean potential at the cores of the host's atoms beyond the dopant's neighbours. A share on an atom is that of the weight within all the atoms' spheres. Carriers count as free where over half of their orbital (or 35%, if that gives a whole number of them) lies on the host's few states nearest the edge, or nearly all on its nearest dozen, and the edge itself holds some. Two filled orbitals that share one such state evenly count as one. The plane waves reach 330 eV, with the PAW files Br_GW, In_d_GW and Se_GW. The undoped host's Fermi surface for that many carriers comes from fine k-meshes of its primitive cell, in the same method, at 0 K, and gives the rigid bands' values. The unfolded band's shift and slope at 4 pairs of k-points then give the values with the dopant, and those with the same carriers in a uniform background in its place. Those points lie away from the array's Bragg planes, on HSE06's surface for the nearest of 0.5, 1, 2 or 3 carriers in the cell. An ordered array also slows an orbital just by mixing in the host's states that it folds nearby, as a random alloy wouldn't. So the slope is divided by that which the same mixture of up to 14 of the nearest would have in the rigid bands. The Fermi level and the edges keep the array's repulsion between those states, except among nearly level ones, whose mean is taken. The optical mass is ne²/ε₀ωp², with ωp unscreened, so a measured plasma edge lies lower by about √ε∞. It has no enhancement by phonons. None of these functionals has the carriers' dynamical screening, which narrows a real doped crystal's gap, and only the hybrid has part of their exchange. The absorption edge is the lowest vertical transition that the carriers don't block, whether or not it's allowed, with no excitons or band tails. The band that holds no carriers is taken to shift as its edge does. The array folds host states near the conduction edge onto each other, and the dopant's self-consistent potential mixes them. The scattering potential is the root-mean-square matrix element between those that first become nearly level, about 0.73 eV from the edge and 0.76 Å⁻¹ apart, times the cell's volume. Where a second band is nearly level at the same wavevector, the mean includes the element with it too, which may be zero by symmetry. In the Born approximation the rate of scattering between them goes as its square. It isn't a mobility, and says nothing of scattering between other states. It's left out where the dopant mixes them strongly with further levels.", "known_error": "The masses missed our check against measured plasma energies: for 10 pairs of host and dopant, HSE06's median error was 32%, and the meta-GGAs' 19 to 34%. In HSE06, Mo in In₂O₃ got no mass, and counts as a miss. P in Ge was within 1%, Sn in In₂O₃ about 10% too light, C in GaAs 45% too heavy, and Nb in SrTiO₃ 65% too light. Two labs' masses for Al in ZnO themselves differ by a factor of 1.8. The rise of the absorption edge, or of the Fermi level over the valence edge, missed our check: for 10 donors in oxides and GaN, HSE06's was always above the measured one, by a median of 0.24 eV, or 82%, and the meta-GGAs' by 0.23 to 0.29 eV. It had the right order in 39 of the 41 pairs of one lab's samples that differ by over 0.05 eV. The gap's narrowing by carriers missed our check: for Si in β-Ga₂O₃ and Zn in GaAs, HSE06 gave only about 12% of that inferred from measurements, and the meta-GGAs about 5%. In our tests on F in ZnO and Al in Si, a cutoff of 620 eV with finer grids moved the meta-GGAs' change of gap, Fermi level and mass by at most 1%. For Al in 54 atoms of Si, a finer k-mesh moved HSE06's by 3%, 1% and under 1%. The array's shape matters. For 147 dopants in two shapes of cell, scaled to one concentration, r²SCAN's change of gap differed by a median of 0.012 eV (28% of it), and for one in ten by over 0.04 eV, or more than its own size. Between two shapes of cell, for 120 donors and acceptors in r²SCAN, the dopant's effect on the Fermi level differed by a median of 0.006 eV (2% of its depth), and for one in ten by over 0.04 eV (9%). Its effect on the mass differed by under 4% of the mass for nine in ten.", "r²SCAN, a meta-GGA": {"k_mesh": "3×3×3, through Γ", "spin": "It was run without spin.", "outcome": "Each dopant gives 1 free electron to the host's conduction band, or 3.4×10²⁰ cm⁻³.", "undoped_gap_eV": 0.812, "gap_change_eV": -0.012, "conduction_edge": {"shift_eV": -0.045, "weight_kept_percent": 99, "on_the_dopant_percent": 0.9}, "valence_edge": {"shift_eV": -0.033, "weight_kept_percent": 98, "on_the_dopant_percent": 0.4}, "free_electrons": {"with_the_dopant": {"optical_mass_in_electron_masses": 0.33, "unscreened_plasma_energy_eV": 1.19}, "undoped_in_a_uniform_background": {"gap_change_eV": -0.003, "fermi_level_above_the_conduction_edge_eV": 0.724, "absorption_edge's_rise_eV": 0.819, "optical_mass_in_electron_masses": 0.313, "unscreened_plasma_energy_eV": 1.22}, "undoped_with_rigid_bands": {"fermi_level_above_the_conduction_edge_eV": 0.726, "absorption_edge's_rise_eV": 0.824, "optical_mass_in_electron_masses": 0.313, "optical_mass_by_axis": {"across c": 0.324, "along c": 0.294}, "unscreened_plasma_energy_eV": 1.22, "states_at_the_fermi_level_per_eV_cm3": 3.5e+21}, "rigid_bands'_change_with_spin_orbit_coupling": {"fermi_level's_depth_eV": -0.003, "optical_mass_percent": 0}}, "band_at_the_fermi_surface": {"slope_over_the_undoped_band's": 0.95, "at_each_pair_of_k_points": [0.96, 0.96, 0.95, 0.94], "with_only_the_seven_nearest_put_down_to_the_array": 0.93, "with_the_array's_own_slowing": 0.86, "weight_kept_percent": 88, "on_the_dopant_percent": 2.9, "mostly_in_its_shell": "p", "on_the_replaced_atom_when_undoped_percent": 0.7}, "scattering_potential_for_electrons_eV_ang3": 82.0, "notes": ["It's given no Fermi level with the dopant, since in such layered cells the sampled k-points often disagree with the cell's own k-mesh. Its mass rests on the same points, and so is uncertain."]}, "TASK, a meta-GGA made for band gaps": {"k_mesh": "3×3×3, through Γ", "spin": "It was run without spin.", "outcome": "Each dopant gives 1 free electron to the host's conduction band, or 3.4×10²⁰ cm⁻³.", "undoped_gap_eV": 1.487, "gap_change_eV": -0.022, "conduction_edge": {"shift_eV": -0.056, "weight_kept_percent": 98, "on_the_dopant_percent": 1.0}, "valence_edge": {"shift_eV": -0.034, "weight_kept_percent": 98, "on_the_dopant_percent": 0.4}, "free_electrons": {"with_the_dopant": {"optical_mass_in_electron_masses": 0.383, "unscreened_plasma_energy_eV": 1.11}, "undoped_in_a_uniform_background": {"gap_change_eV": -0.012, "fermi_level_above_the_conduction_edge_eV": 0.628, "absorption_edge's_rise_eV": 0.736, "optical_mass_in_electron_masses": 0.36, "unscreened_plasma_energy_eV": 1.14}, "undoped_with_rigid_bands": {"fermi_level_above_the_conduction_edge_eV": 0.629, "absorption_edge's_rise_eV": 0.749, "optical_mass_in_electron_masses": 0.361, "optical_mass_by_axis": {"across c": 0.363, "along c": 0.357}, "unscreened_plasma_energy_eV": 1.14, "states_at_the_fermi_level_per_eV_cm3": 2.5e+21}}, "band_at_the_fermi_surface": {"slope_over_the_undoped_band's": 0.94, "at_each_pair_of_k_points": [0.98, 0.99, 0.93, 0.93], "with_only_the_seven_nearest_put_down_to_the_array": 0.92, "with_the_array's_own_slowing": 0.87, "weight_kept_percent": 85, "on_the_dopant_percent": 3.0, "mostly_in_its_shell": "p", "on_the_replaced_atom_when_undoped_percent": 0.7}, "scattering_potential_for_electrons_eV_ang3": 76.0, "notes": ["It's given no Fermi level with the dopant, since in such layered cells the sampled k-points often disagree with the cell's own k-mesh. Its mass rests on the same points, and so is uncertain."]}, "LAK, a meta-GGA made for gaps and bonding": {"k_mesh": "3×3×3, through Γ", "spin": "It was run without spin.", "outcome": "Each dopant gives 1 free electron to the host's conduction band, or 3.4×10²⁰ cm⁻³.", "undoped_gap_eV": 1.152, "gap_change_eV": -0.016, "conduction_edge": {"shift_eV": -0.05, "weight_kept_percent": 98, "on_the_dopant_percent": 1.0}, "valence_edge": {"shift_eV": -0.034, "weight_kept_percent": 98, "on_the_dopant_percent": 0.4}, "free_electrons": {"with_the_dopant": {"optical_mass_in_electron_masses": 0.331, "unscreened_plasma_energy_eV": 1.19}, "undoped_in_a_uniform_background": {"gap_change_eV": 0.0, "fermi_level_above_the_conduction_edge_eV": 0.607, "absorption_edge's_rise_eV": 0.694, "optical_mass_in_electron_masses": 0.32, "unscreened_plasma_energy_eV": 1.21}, "undoped_with_rigid_bands": {"fermi_level_above_the_conduction_edge_eV": 0.608, "absorption_edge's_rise_eV": 0.694, "optical_mass_in_electron_masses": 0.32, "optical_mass_by_axis": {"across c": 0.336, "along c": 0.294}, "unscreened_plasma_energy_eV": 1.21, "states_at_the_fermi_level_per_eV_cm3": 4e+21}}, "band_at_the_fermi_surface": {"slope_over_the_undoped_band's": 0.97, "at_each_pair_of_k_points": [0.95, 0.95, 0.99, 0.96], "with_only_the_seven_nearest_put_down_to_the_array": 0.95, "with_the_array's_own_slowing": 0.93, "weight_kept_percent": 85, "on_the_dopant_percent": 3.3, "mostly_in_its_shell": "p", "on_the_replaced_atom_when_undoped_percent": 0.7}, "scattering_potential_for_electrons_eV_ang3": 87.0, "notes": ["It's given no Fermi level with the dopant, since in such layered cells the sampled k-points often disagree with the cell's own k-mesh. Its mass rests on the same points, and so is uncertain."]}, "no_result": {"HSE06": "It wasn't run in this cell."}, "agreement": "The methods agree on the number of free carriers. At the undoped lattice the gap narrows in r²SCAN, TASK and LAK. Against the rigid bands', the optical mass changes by no more than 8% in r²SCAN, TASK and LAK."}, "run_times": ["PBEsol relaxation of a doped cell in VASP, 12 runs (64 atoms): 298 to 831 s each on 8 vCPUs (AMD EPYC, Intel Xeon).", "r²SCAN+rVV10 relaxation of a doped cell in VASP, 7 runs (64 to 100 atoms): 1,222 to 10,817 s each on 32 vCPUs (AMD EPYC, Intel Xeon).", "r²SCAN bands of the doped cell in VASP (100 atoms): 3,783 s on 32 vCPUs (AMD EPYC).", "r²SCAN bands of the undoped cell in VASP (100 atoms): 2,408 s on 32 vCPUs (AMD EPYC).", "r²SCAN bands of the undoped cell with carriers in a uniform background in VASP (100 atoms): 2,591 s on 32 vCPUs (AMD EPYC).", "TASK bands of the doped cell in VASP (100 atoms): 2,418 s on 32 vCPUs (AMD EPYC).", "TASK bands of the undoped cell in VASP (100 atoms): 1,640 s on 32 vCPUs (AMD EPYC).", "TASK bands of the undoped cell with carriers in a uniform background in VASP (100 atoms): 2,213 s on 32 vCPUs (AMD EPYC).", "LAK bands of the doped cell in VASP (100 atoms): 2,391 s on 32 vCPUs (AMD EPYC).", "LAK bands of the undoped cell in VASP (100 atoms): 2,397 s on 32 vCPUs (Intel Xeon).", "LAK bands of the undoped cell with carriers in a uniform background in VASP (100 atoms): 2,659 s on 32 vCPUs (AMD EPYC).", "r²SCAN+rVV10 stress of the doped cell in VASP (100 atoms): 2,832 s on 32 vCPUs (AMD EPYC).", "r²SCAN+rVV10 stress of the undoped cell in VASP (100 atoms): 3,310 s on 32 vCPUs (Intel Xeon)."]}